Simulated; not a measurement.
{"formula": "TiNiBi", "space_group": "Pmma", "property": "electric field gradients and quadrupole couplings", "method": {"name": "r²SCAN+rVV10", "program": "our DFT code", "known_error": "In our tests on 74 crystals, 83 quadrupole couplings of various elements lay typically 10% from the measured ones, and within 25% four times in five, though small ones can be far off."}, "notes": ["The gradients are for atoms at rest. Vzz is the tensor's principal value of largest size. A coupling is the size of eQVzz/h, for the isotope's tabulated quadrupole moment Q (Stone, IAEA, INDC(NDS)-0833, 2021, and for Bi arXiv:2503.19488). The gradients are calculated with harder PAW data than usual, which can change the gradients at elements other than Bi by about a tenth.", "Spin–orbit coupling is left out, which can move the gradients at and beside Bi. In our tests it moved some heavy elements' by next to nothing, and Bi's in Bi₂Se₃ by over half.", "The gradient at Ni is less sure than the known error says. In our repeats of gradients over 0.3 × 10²¹ V/m² that passed our other checks, our DFT code's and VASP's sizes differed by over a quarter at 17 of 48 sites of Ni and 12 of 44 of Ir, against 4% of all others."], "caution": "Some of these results are doubtful; see the notes after them.", "values": {"sites": {"Ti": {"Vzz_1e21_V_per_m2": 2.44, "asymmetry": 0.8, "isotope": "49Ti", "quadrupole_coupling_size_MHz": 14.6, "highest_NQR_line_MHz": 2.9}, "Ni": {"Vzz_1e21_V_per_m2": 7.32, "asymmetry": 0.39, "isotope": "61Ni", "quadrupole_coupling_size_MHz": 28.7, "highest_NQR_line_MHz": 14.7}, "Bi": {"Vzz_1e21_V_per_m2": 32.3, "asymmetry": 0.8, "Vzz_axis": "along b", "isotope": "209Bi", "quadrupole_coupling_size_MHz": 330, "highest_NQR_line_MHz": 52.0}}}, "structure": {"cell": {"a": 3.868, "b": 3.11, "c": 9.953}, "sites": [["Ti", "2e", 0.25, 0, 0.1318], ["Ni", "2f", 0.25, 0.5, 0.9308], ["Bi", "2f", 0.25, 0.5, 0.665]], "relaxed_in": "r²SCAN+rVV10", "starting_structure": "a calculated one from the Alexandria database"}, "ground_state": {"method": "r²SCAN+rVV10", "program": "our DFT code", "energy_above_hull_meV_per_atom": 55, "magnetic_order": "none"}, "notes_on_the_results": {"notes": ["By Löwdin's projections, Bi's p orbital along the axis of Vzz holds 0.99 electrons, and the two across it 1.21 each on average. These counts move charge from anions to cations, so they compare only between sites with like neighbours, and to about 0.03 electron. In our tests such counts followed large changes of a gradient, but not always those of about 10%.", "At Ti and Ni, a coarser mesh of k-points may change the gradient by up to a quarter, or by 0.04 × 10²¹ V/m² where it is small.", "Where the asymmetry is near 1, Vzz's sign and axis say little."]}, "run_times": {"this_property": ["Our DFT code, r²SCAN+rVV10 single point with electric field gradients, 2 runs (6 atoms, 800 eV cutoff): 31 s (1,560 k-points) and 52 s (3,192 k-points) on 16 vCPUs (AMD EPYC).", "Our DFT code, r²SCAN+rVV10 single point (6 atoms, 728 k-points): 31 s on 4 vCPUs (AMD EPYC).", "Together these used 24 vCPU-minutes."]}}